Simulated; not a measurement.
{"formula": "InN", "space_group": "P6_3mc", "property": "point defect", "of": {"defect": "Ce on In's site"}, "method": {"name": "r²SCAN supercell at one k-point, searched from several starting structures in PBEsol, corrected for its size, and set against HSE06's band edges, with the energies of the states that are stable or nearly so from a larger supercell of 140 atoms", "program": "VASP 6.6.1, with our DFT code for the band edges and the permittivity, and pydefect 0.10.1 for the correction", "known_error": "Levels of a 4f shell weren't checked against measurement, but in r²SCAN Eu's lay 1.1 and 2.9 eV nearer the valence band, in two crystals, than an empirical model of spectra puts them; formation energies were 0.5 eV off for Schottky and Frenkel pairs, nearly all in halides, and a like calculation of neutral oxygen vacancies was 0.8 eV off; those tests had no larger supercell and no host whose gap r²SCAN closes."}, "notes": ["Charges from +1 to −1 were calculated, in a supercell of 72 atoms whose images lie 10.6 Å apart. There, at one mean-value k-point, away from Γ, VASP relaxed eight defect structures with PBEsol, and then, with r²SCAN, the best at each charge that the defect held. A relaxation stops, often at its first step in the second functional, once it is predicted to gain under 4 meV more in the first or 8 meV in the second, and that gain is counted. One that runs out of steps may have up to 50 meV left. The size correction (after Kumagai and Oba) uses a static permittivity of 13.3 to 15.8 by axis, from our DFT code's perturbation theory with r²SCAN. That functional gives this crystal a direct gap of only 0.07 eV, so the permittivity is a rough one, from a coarse k-mesh that avoids the points of high symmetry.", "Where Ce has a partly filled d or f shell, its levels are less sure, since r²SCAN misplaces such a shell. Spin–orbit coupling is left out, though it is strong in the f shell of Ce."], "caution": "Some of these results are doubtful; see the notes after them.", "structure": {"cell": {"a": 3.548, "c": 5.722}, "sites": [["In", "2b", "1/3", "2/3", 0], ["N", "2b", "1/3", "2/3", 0.3794]], "relaxed_in": "r²SCAN", "starting_structure": "a measured one from the Crystallography Open Database"}, "values": {"host_band_gap_eV": 0.67, "stable_charges": [1, 0], "further_charges_may_be_stable": true, "transition_levels": [{"charges": "+1/0", "above_valence_band_eV": 0.67, "below_conduction_band_eV": 0.0, "kind": "shallow donor"}], "formation_energy_with_fermi_level_at_valence_band_top_eV": {"+1": -0.79, "0": -0.12}, "formation_energy_with_fermi_level_in_mid_gap_eV": -0.45, "growth_for_these_energies": {"chemical_potentials_from_elements_at_0_K_eV": {"Ce": -3.43, "In": 0.0}, "in_equilibrium_with": ["elemental In", "solid Ce₃N₄ (structure by analogy)"]}}, "ground_state": {"method": "r²SCAN", "program": "our DFT code", "energy_above_hull_meV_per_atom": 0, "magnetic_order": "none"}, "notes_on_the_results": {"notes": ["Its formation energy is below zero at every Fermi level, so either the crystal takes up this defect in bulk, or a competing phase that would limit it isn't listed.", "Aligned by the mean electrostatic potential, HSE06's valence-band top lies 0.47 eV below r²SCAN's, and its conduction-band bottom 0.12 eV above r²SCAN's, whose gap is 0.08 eV with the supercell's settings. Unless it is said below, a deep level stays put while those edges move, so its depth changes by that edge's shift.", "With r²SCAN, VASP also relaxed the states that are stable or nearly so in a larger supercell, of 140 atoms whose images lie 13.6 Å apart, and corrected them likewise. That changed their energies by +0.03 eV at +1. The results include those changes, while the structures and any other state's energy are the first cell's. Counting from the valence-band top, the first cell alone gave (+1/0) shallow, under 0.01 eV from the conduction-band bottom by a hydrogen-like model.", "The level (+1/0) is shallow: no deeper state of its electron was found by a search that began in PBEsol, and a hydrogen-like model with a calculated band mass of 0.062 free-electron masses binds it by under 0.01 eV.", "At a charge of +1, it has 4 N at 2.23 to 2.26 Å, where In had 4 N at 2.16 Å.", "By these energies the crystal can't form from N₂ at 1000 K and 1 bar (−1.03 eV for N), so the growth that needs the least of that gas is taken, whether or not it is the best.", "A DX centre isn't ruled out, since the search has missed that deep state of charge −1 in other such donors. With so narrow a gap in r²SCAN the bands are far from parabolic, so the band mass is rough, and so is a shallow level's depth. Only the nearest neighbours are listed, so longer bonds may be left out.", "The remaining notes are on the crystal's structure and ground state.", "In r²SCAN, a gap as narrow as this crystal's is often half the real one, or less."]}, "run_times": {"this_property": ["Our DFT code, r²SCAN single point, 2 runs (4 atoms): 3 s (196 k-points) and 9 s (4,332 k-points) on 4 vCPUs (AMD EPYC).", "Our DFT code, HSE06 single point with band energies, 2 runs (4 atoms, 320 k-points): 15 s (bands at 1 k-point) and 22 s (bands at 3 k-points) on 16 vCPUs (AMD EPYC).", "Our DFT code, r²SCAN single point with band energies (4 atoms, 320 k-points, bands at 4 k-points): 4 s on 4 vCPUs (AMD EPYC).", "Our DFT code, r²SCAN DFPT permittivity and Born charges with their ground state (4 atoms, 144 k-points): 38 s on 4 vCPUs (AMD EPYC).", "Our DFT code, r²SCAN DFPT Γ-point phonons with their ground state (4 atoms, 144 k-points): 2.7 min on 4 vCPUs (AMD EPYC).", "pydefect, finite-size charge corrections, 10 runs: 2 to 3 s each on 4 vCPUs (AMD EPYC), summing to 24 s.", "Its runs, timed or not, include those on the perfect crystal, and any on an element, but not those behind its hull of competing phases."]}}